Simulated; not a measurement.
{"molecule": "TaCl4(NEtMe)", "what": "The cross section and rate for the ionisation of tetrachloro(ethylmethylamido)tantalum by electrons, with its polarisability, in the gas", "formula": "C3H8Cl4NTa", "ligands": {"NEtMe": "ethylmethylamido"}, "about": "Each species is calculated as one molecule in vacuum, in its lowest form found. Molecules are chosen to fill series, and some have never been made.", "series": ["The ions of MCl4(NEtMe), in the gas", "The ions of TaCl4X, in the gas", "The ions of TaClₙ(NEtMe), in the gas"], "method": {"structure": "The lowest form found of the neutral, a singlet, from starts that the learned potential OrbMol-v2 proposed. It was relaxed in ωB97X-D3(BJ), in PySCF.", "cross_section": "The binary-encounter-Bethe (BEB) model of Kim and Rudd (Phys. Rev. A 50, 3954), a formula with no fitted constant, on the binding and kinetic energies of Hartree–Fock orbitals from PySCF 2.15.1. Those are in def2-TZVP. The level with the largest share (96%) of the orbital that ωB97X-D3(BJ)'s ion lacks is moved to ωB97M-V's vertical ionisation energy, as is any that lies above that, and the others keep Hartree–Fock's energies, which are often too deep. The rates depend strongly on those levels, so they're rougher than the peak. It's the total over all the ions that a collision gives, but leaves out excitation followed by autoionisation. Orbitals of like energies are listed together. Atoms beyond Ne have that basis uncontracted, and SBKJC core potentials, after Huo and Kim (Chem. Phys. Lett. 319, 576). Ionisation from those cores is left out.", "on_G₀W₀'s_levels": "The same sum, on ωB97X-D3(BJ)'s orbitals in that basis, with their binding energies from PySCF's G₀W₀ (density-fitted, by analytic continuation), and with no level moved. Each estimates a band of the photoelectron spectrum, without spin–orbit coupling, though beyond about 20 eV a real band often breaks up into satellites. Levels that DFT puts deeper than 40 eV only keep DFT's energies, and are marked so. A level's make-up is Löwdin's, in the free atoms' orbitals.", "dipole_and_polarisability": "ωB97M-V without its VV10 term, in PySCF, with all electrons in x2c-TZVPPall and diffuse functions. The polarisability is the electronic part alone, from the dipole in small static fields."}, "checks_against_measurements": ["On 1 measured peak cross section of a transition metal's compound, BEB on Hartree–Fock's levels is off by 0.30 Å² (2.0%), but that is too few to judge. BEB on G₀W₀'s levels is off by 9.7%.", "The rates, and the cross sections away from the peak, aren't checked.", "On 23 measured first photoelectron bands of transition metals' compounds (mostly closed shells), G₀W₀ is off by a mean of 0.25 eV (2.6%) and at most 0.7 eV, which passes the limit of 5% that was set beforehand. Their deeper levels aren't checked.", "On 16 measured polarisabilities (of hydrides, halides, three metallocenes and OsO4), ωB97M-V is off by a mean of 0.31 Å³ (3.6%), which passes the limit of 6% that was set beforehand, as do its trends. It had no case like this one, so this counts as unchecked."], "vertical_ionisation_energy_eV": {"ωB97M-V": 9.69, "PBE0-D3(BJ)": 9.43, "r²SCAN-D4": 9.24, "B2GP-PLYP-D3(BJ)": 9.71}, "Hartree–Fock_orbitals_[binding_eV,kinetic_eV,electrons]": [[11.0, 38.4, 2, "moved to the ionisation energy"], [11.5, 26.1, 2], [12.2, 24.9, 6], [13.0, 24.1, 2], [13.2, 25.7, 4], [14.1, 26.4, 4], [14.3, 26.3, 2], [14.6, 30.0, 2], [14.7, 23.7, 2], [15.1, 29.0, 4], [15.6, 24.5, 2], [15.9, 28.6, 2], [16.4, 32.1, 2], [17.5, 31.2, 2], [18.4, 29.5, 2], [19.0, 29.6, 2], [22.9, 38.1, 2], [25.7, 38.1, 2], [28.4, 37.0, 2], [29.1, 16.1, 6], [29.9, 14.4, 2], [33.8, 47.7, 2], [53.0, 46.5, 6], [92.0, 36.2, 2], [306.9, 435.9, 6], [424.9, 601.9, 2]], "BEB_cross_section_Å²": {"10 eV": 0.0375, "12 eV": 0.353, "15 eV": 2.45, "20 eV": 8.3, "30 eV": 16.6, "50 eV": 23.7, "70 eV": 25.2, "100 eV": 24.5, "200 eV": 19.4, "500 eV": 11.3, "1000 eV": 6.86}, "its_peak": {"eV": 74, "Å²": 25.2}, "BEB_rate_coefficient_for_Maxwellian_electrons_m³_per_s": {"kT = 2 eV": {"value": 3.8e-16, "with_the_methods'_highest_and_lowest_ionisation_energies": [3.8e-16, 4.2e-16]}, "kT = 3 eV": {"value": 3.7e-15, "with_the_methods'_highest_and_lowest_ionisation_energies": [3.7e-15, 4e-15]}, "kT = 5 eV": {"value": 2.8e-14, "with_the_methods'_highest_and_lowest_ionisation_energies": [2.8e-14, 2.9e-14]}, "kT = 10 eV": {"value": 1.6e-13, "with_the_methods'_highest_and_lowest_ionisation_energies": [1.6e-13, 1.7e-13]}}, "on_G₀W₀'s_levels": {"G₀W₀_levels_[binding_eV,kinetic_eV,electrons,make-up]": [[10.0, 39.2, 2, "45% N 2p, 32% Cl 3p"], [10.6, 26.4, 2, "100% Cl 3p"], [11.2, 25.1, 6, "98% Cl 3p"], [11.9, 24.7, 2, "89% Cl 3p"], [12.1, 26.6, 4, "75% Cl 3p"], [13.0, 26.7, 6, "59% Cl 3p"], [13.5, 22.4, 2, "62% Cl 3p"], [13.7, 31.4, 4, "36% C 2p, 22% H 1s"], [13.8, 28.4, 2, "48% Cl 3p"], [14.2, 25.2, 2, "71% Cl 3p"], [14.8, 29.2, 2, "58% C 2p, 29% H 1s"], [15.2, 32.3, 2, "52% C 2p, 25% H 1s"], [16.0, 31.8, 2, "49% C 2p, 22% N 2p"], [16.9, 30.5, 2, "49% C 2p, 23% N 2p"], [17.3, 29.7, 2, "47% C 2p, 22% N 2p"], [20.4, 39.1, 2, "31% H 1s, 26% C 2s"], [22.7, 39.2, 2, "37% C 2s, 29% H 1s"], [24.3, 16.4, 6, "90% Cl 3s"], [24.8, 37.3, 2, "50% C 2s, 23% H 1s"], [25.0, 14.5, 2, "81% Cl 3s"], [28.6, 48.2, 2, "43% N 2s, 26% C 2s"], [47.7, 46.4, 6, "97% Ta 5p", "DFT's"], [82.1, 36.6, 2, "97% Ta 5s", "DFT's"], [280.9, 435.5, 6, "99% C 1s", "DFT's"], [393.7, 601.4, 2, "100% N 1s", "DFT's"]], "BEB_cross_section_Å²": {"12 eV": 0.692, "15 eV": 4.16, "20 eV": 11.2, "30 eV": 20.6, "50 eV": 28.0, "70 eV": 29.3, "100 eV": 28.2, "200 eV": 22.0, "500 eV": 12.7, "1000 eV": 7.63}, "its_peak": {"eV": 70, "Å²": 29.3}, "BEB_rate_coefficient_for_Maxwellian_electrons_m³_per_s": {"kT = 2 eV": 5.9e-16, "kT = 3 eV": 5.5e-15, "kT = 5 eV": 3.8e-14, "kT = 10 eV": 2.1e-13}, "agreement": "Its first level, at 10.03 eV, is 3% above ωB97M-V's vertical ionisation energy. Its peak is 16% above that on Hartree–Fock's levels, and its rate at kT = 3 eV is 46% above theirs."}, "in_ωB97M-V": {"dipole_moment_D": 4.74, "mean_polarisability_Å³": 22.0}, "atoms_in_ωB97X-D3(BJ)_Å": "Ta 0.000 0.000 0.000; Cl -0.899 -2.130 0.353; Cl 1.814 -0.641 1.283; Cl -2.164 0.807 0.174; Cl 0.746 2.200 0.246; C -0.148 -2.155 -3.278; C -0.521 -0.759 -2.795; N 0.449 -0.213 -1.830; C 1.751 0.170 -2.371; H -0.066 -2.846 -2.425; H 0.806 -2.159 -3.828; H -0.927 -2.534 -3.957; H -0.594 -0.046 -3.635; H -1.509 -0.782 -2.313; H 2.397 0.559 -1.574; H 1.620 0.960 -3.129; H 2.250 -0.698 -2.828", "run_times": ["ωB97X-D3(BJ) relaxations of a neutral species, with its vibrations, and its single points in four functionals and with spin–orbit coupling, and its ions at that structure, its Hartree–Fock orbitals and its dipole in small fields, in PySCF (17 atoms): 1,520 s on 16 vCPUs (Intel Xeon).", "ωB97X-D3(BJ) single points of a neutral and its cation, with the neutral's Hartree–Fock orbitals and G0W0 levels, in PySCF (17 atoms): 361 s on 16 vCPUs (AMD EPYC)."]}